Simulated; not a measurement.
{"formula": "BiInTe3", "space_group": "P2_1/m", "property": "Seebeck coefficient against doping and temperature", "of": {"carriers": "holes"}, "method": {"name": "Boltzmann equation at a constant relaxation time, on r²SCAN's bands with spin–orbit coupling and without rVV10", "program": "The DFT code and BoltzTraP2 26.3.1", "known_error": "In our tests on six undoped semimetals at 300 K, it had the wrong sign in four, and missed the measured coefficients by 9 to 177 μV/K. In later tests with the DFT code on ScAs and WSi₂, whose bands overlap by over 1 eV, it had the right signs, and missed their small coefficients by up to 7 μV/K. In our tests on 18 doped crystals with gaps under 1 eV in r²SCAN, it missed 76 measured coefficients by 24 μV/K in the median, and nine in ten by under 100. Our checks add no k-points between the lines that a note describes, so a value can occasionally be off by several times what they show, above all where many bands cross near an edge, as in a supercell."}, "notes": ["The undoped values hang on the gap, and the coefficient above all on the assumption that electrons and holes have the same relaxation time.", "Each mass is that of one parabolic band with as many holes and the same conductivity or Seebeck coefficient. Those are of the holes alone, and count the undoped crystal's own among them.", "While one sign of carrier conducts, the coefficient depends on how the relaxation time changes with energy, and not on its length. The second set of values has scattering in proportion to the density of states, which in doped crystals missed measurements by more, nearly always falling short, and sometimes had the wrong sign.", "Doping only moves the Fermi level in the static crystal's bands, which is crude at 10²¹ per cm³. Phonon drag and polarons are left out, and whether the crystal can be so doped or so heated isn't calculated.", "The remaining notes are on the crystal's structure and ground state.", "The ground state's two gaps alone don't show whether spin–orbit coupling has inverted the bands.", "Without spin–orbit coupling, the gap in r²SCAN+rVV10 of a compound of Pb, Bi or Po can be far wider than the real one, as it is in PbTe and Bi₂Te₃.", "With spin–orbit coupling a gap in r²SCAN+rVV10 is usually too narrow, unless the bands are inverted, so it needn't be nearer the real one than the gap without."], "caution": "Some of these results are doubtful; see the notes after them.", "values": {"net_doping_per_cm3": [1e+18, 1e+19, 1e+20, 1e+21], "seebeck_coefficient_microvolt_per_K": {"300 K": [-8, 308, 176, 49], "600 K": [-67, -19, 184, 88], "900 K": [-52, -38, 96, 119]}, "seebeck_coefficient_with_scattering_by_density_of_states_microvolt_per_K": {"300 K": [-225, 86, 124, 0], "600 K": [-157, -156, 21, 38], "900 K": [-125, -126, -96, 53]}, "seebeck_coefficient_by_axis_microvolt_per_K": {"best conducting": {"300 K": [280, 358, 182, 2], "600 K": [-212, 172, 205, 25], "900 K": [-144, -140, 170, 56]}, "second": {"300 K": [-315, 17, 102, 201], "600 K": [126, -212, 68, 207], "900 K": [83, 99, -25, 203]}, "third": {"300 K": [-100, 97, 112, 41], "600 K": [-116, -99, 63, 83], "900 K": [-94, -90, -17, 149]}}, "conductivity_over_relaxation_time_1e18_per_ohm_m_s": {"300 K": [0.2, 0.41, 3.4, 18], "600 K": [1.8, 1.7, 3.1, 20], "900 K": [4.1, 4.0, 4.2, 20]}, "conductivity_over_relaxation_time_by_axis_1e18_per_ohm_m_s": {"best conducting": {"300 K": [0.31, 1.0, 9.5, 41], "600 K": [3.0, 2.5, 7.8, 38], "900 K": [7.1, 6.7, 7.8, 34]}, "second": {"300 K": [0.28, 0.16, 0.66, 13], "600 K": [2.3, 2.4, 1.2, 20], "900 K": [5.0, 5.1, 4.5, 25]}, "third": {"300 K": [0.026, 0.034, 0.15, 0.49], "600 K": [0.17, 0.15, 0.15, 0.5], "900 K": [0.3, 0.29, 0.23, 0.58]}}, "undoped_seebeck_coefficient_microvolt_per_K": {"300 K": -97, "600 K": -72, "900 K": -53}, "undoped_seebeck_coefficient_with_scattering_by_density_of_states_microvolt_per_K": {"300 K": -241, "600 K": -157, "900 K": -124}, "undoped_seebeck_coefficient_by_axis_microvolt_per_K": {"best conducting": {"300 K": -316, "600 K": -211, "900 K": -145}, "second": {"300 K": 197, "600 K": 120, "900 K": 82}, "third": {"300 K": -161, "600 K": -117, "900 K": -94}}, "undoped_conductivity_over_relaxation_time_1e18_per_ohm_m_s": {"300 K": 0.22, "600 K": 1.8, "900 K": 4.1}, "undoped_conductivity_over_relaxation_time_by_axis_1e18_per_ohm_m_s": {"best conducting": {"300 K": 0.36, "600 K": 3.0, "900 K": 7.2}, "second": {"300 K": 0.27, "600 K": 2.2, "900 K": 5.0}, "third": {"300 K": 0.029, "600 K": 0.18, "900 K": 0.3}}, "undoped_carriers_of_each_sign_per_cm3": {"300 K": 1.7e+18, "600 K": 1.7e+19, "900 K": 4.7e+19}, "fermi_level_below_the_valence_band_top_eV": {"300 K": [-0.07, -0.03, 0.03, 0.22], "600 K": [-0.11, -0.1, -0.01, 0.2], "900 K": [-0.14, -0.13, -0.06, 0.18]}, "conductivity_mass_in_electron_masses": {"300 K": [0.74, 0.75, 0.82, 1.6], "600 K": [0.98, 0.98, 1.0, 1.4], "900 K": [1.2, 1.2, 1.2, 1.4]}, "seebeck_mass_in_electron_masses": {"300 K": [1.7, 1.7, 1.7, 1.6], "600 K": [1.4, 1.4, 1.4, 1.6], "900 K": [1.4, 1.4, 1.4, 1.5]}, "highest_power_factor_over_relaxation_time_1e10_W_per_m_K2_s": {"300 K": 11, "600 K": 15, "900 K": 28}, "doping_at_that_power_factor_per_cm3": {"300 K": 1e+20, "600 K": 1e+21, "900 K": 1e+21}, "seebeck_coefficient_at_that_power_factor_microvolt_per_K": {"300 K": 176, "600 K": 88, "900 K": 119}, "with_a_coefficient_of_at_least_100_microvolt_per_K": {"highest_power_factor_over_relaxation_time_1e10_W_per_m_K2_s": {"600 K": 15}, "doping_at_that_power_factor_per_cm3": {"600 K": 3e+20}, "seebeck_coefficient_at_that_power_factor_microvolt_per_K": {"600 K": 150}}, "gap_of_these_bands_eV": 0.12}, "structure": {"cell": {"a": 8.136, "b": 4.28, "c": 11.215, "beta": 89.6}, "sites": [["Bi", "2e", 0.2075, 0.25, 0.4351], ["In", "2e", 0.4416, 0.25, 0.8756], ["Te", "2e", 0.0151, 0.25, 0.6734], ["Te", "2e", 0.5078, 0.25, 0.6381], ["Te", "2e", 0.7371, 0.25, 0.0193]], "relaxed_in": "r²SCAN+rVV10", "starting_structure": "a calculated one from the Alexandria database"}, "ground_state": {"method": "r²SCAN+rVV10", "program": "dft", "energy_above_hull_meV_per_atom": 109, "magnetic_order": "none"}, "notes_on_the_results": {"notes": ["The undoped crystal's own electrons and holes change the coefficient by 10 μV/K or more up to 10¹⁹ per cm³ at 300 K, up to 10²⁰ at 600 K and up to 10²⁰ at 900 K, and the second set's often at heavier doping and lower temperature too. Those values, of which some even have their sign reversed, hang on the gap, and on giving electrons and holes the same relaxation time. r²SCAN usually makes a gap too narrow. HSE06 gives these bands a gap of 0.24 eV.", "The bands have a gap of 0.12 eV, against a gap of 0.48 eV without spin–orbit coupling. A narrow gap or an overlap can change much with the method, and these results with it.", "Within 0.3 eV of their top, the valence bands have maxima at the zone-boundary point k = (0.5, 0, 0) (one valley) and at a point near k = (0, 0.35, 0.47) (2 valleys, 0.22 eV lower). Here k is in the reciprocal axes of the conventional cell. Valleys with a barrier of under 15 meV between them count as one. Where two bands cross, the interpolation can make the crossing look like a valley.", "The sums count the calculated bands' states within 1.2 eV of the band edges, with BoltzTraP2's limit on the Fermi function's argument (fd._FD_XMAX) set to 60. For the second set, our script finds the mean squared velocity at each energy in bins of 0.005 meV, on up to eight randomly shifted k-meshes.", "BoltzTraP2 interpolated the bands from 837 k-points that symmetry leaves distinct, and misses further points near the edges by about 1 meV. The crystal's lattice planes lie up to 11.2 Å apart, so each k-point near a band edge was put on a line of 12 across the zone, at right angles to those planes. As a check, the sums were repeated with lines of half as many, and with a Fourier series that is smoother from one line to the next, and on a coarser mesh of the interpolated bands, each time with other random shifts. That changes the given tables of Seebeck coefficients and conductivities by 5% or less, with a coefficient's size taken as at least 86 μV/K and at most 500.", "The values without an axis are for grains of all orientations side by side. In so low a symmetry the axes are the conductivity's principal ones, which are found anew at each doping and temperature. It can conduct under 5% as well along the third as it does at best, so the coefficient there is of little use, and a few carriers of the other sign can set it.", "The highest power factor is sought among the dopings of 10¹⁷ to 10²¹ per cm³ that give the coefficient the carriers' own sign, and leave the Fermi level within 0.5 eV of the gap. At 600 and 900 K it is still rising at one of those limits. At 600 K its coefficient is under 100 μV/K in size, so the carriers' own conduction of heat would leave a poor thermoelectric.", "The remaining notes are on the crystal's structure and ground state.", "Started from a learned potential's guess instead, DFT relaxes the crystal into another form, with space group P2_1/m and 39.40 Å³ per atom, which is 39 meV per atom lower.", "Another structure of this formula, one built by analogy in space group P2_1/m too but with its atoms arranged differently, lies 77 meV per atom below the crystal."]}, "run_times": {"this_property": ["r²SCAN single point, 2 runs (10 atoms): 11 s (24 k-points) and 30 s (120 k-points) on 4 vCPUs.", "r²SCAN single point with band energies, 3 runs (10 atoms, 60 k-points): from 8 s (bands at 20 k-points) to 39 s (bands at 125 k-points) on 4 vCPUs, summing to 55 s.", "r²SCAN+SOC single point with band energies, 5 runs (10 atoms, 48 k-points): from 22 s (bands at 39 k-points) to 53 s (bands at 130 k-points) on 16 vCPUs (AMD EPYC), summing to 3.6 min.", "r²SCAN+SOC single point with band energies, 2 runs (10 atoms, 48 k-points): 2.8 min (bands at 176 k-points) and 3.2 min (bands at 177 k-points) on 16 vCPUs (Intel Xeon).", "BoltzTraP2, band interpolation and Boltzmann transport, 4 runs (10 atoms, 8 bands): from 13 s to 31 s (both of those: 837 irreducible k-points) on 4 vCPUs (Intel Xeon), summing to 91 s.", "BoltzTraP2, band interpolation and search for valleys (10 atoms, 8 bands, 490 irreducible k-points): 10 s on 4 vCPUs (Intel Xeon).", "Together these used 2.8 vCPU-hours."]}}